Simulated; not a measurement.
{"material": "amorphous SiO₂/largely crystalline HfO₂ with an oxide layer of In", "family": "dipole layers between amorphous silica and largely crystalline hafnia", "design": {"dopant": "In", "codopant": null, "share": 50}, "added_cations_1e14_per_cm2": {"In": 7.26}, "method": "Learned potentials made this structure. NEP89 quenched the two films, and PET-MAD relaxed them, and then, with every mass set to 25 u, melted the middle of the stack at 5000 K, held it at 3200 K for 4.5 ps, cooled it to 1400 K in 9 ps and then to 100 K, and relaxed it. r²SCAN at 500 eV (PAW, Γ point, dipole correction) then relaxed it for up to 12 steps, towards 0.12 eV/Å. Atoms tagged 0 stayed where the potentials put them, and those tagged 2 moved as one body. The undoped stacks' and crystalline oxides' values were calculated beforehand in the DFT code, with the same PAW files. A threshold shift is the vacuum step of a blank, which is the same stack with a layer of HfO₂, less this stack's.", "check_against_measurements": "This method missed its check: for six elements, differences between mean shifts were 0.32 V off, where 0.25 was allowed and predicting no change gives 0.44. That supports a large change's direction, and not its size. The other quantities are unchecked. No measured shift was compared for In.", "limits": "There is no silicon channel, gate metal or fixed charge, and the layer was put at the interface by hand. The potentials have no explicit long-range electrostatics. PET-MAD's energies favour large dipoles more than r²SCAN's do, so it probably exaggerates differences between layers. The slab's free faces can set its gap. The melt's height is fixed by an assumed volume for each oxide, which the added thickness mostly repeats.", "note": "This is one small glass. Its step scatters from glass to glass by 0.6 to 1.2 V, depending on the layer, so only the mean of many is a prediction. A state's shares are as the DFT code divides it among the atoms, and another division would give other shares.", "zero_of_the_shifts": "The blank only adds HfO₂ to HfO₂, which should shift nothing, yet its vacuum step lies 0.26 ± 0.05 V from that of the stack with no layer, for an unknown cause. So the zero of these shifts is unsure by about that much, and those from the blank were mostly more negative than the measured ones. This layer's mean shift is negative from the blank and positive from the stack with no layer, so the calculation doesn't show which way it moves a threshold.", "threshold_shift_of_all_cells_V": {"mean": -0.026, "standard_error": 0.066, "cells": 124, "mean_from_the_stack_with_no_layer": 0.25}, "r2SCAN": {"vacuum_step_hafnia_less_silica_eV": -1.651, "slab_gap_eV": 1.261, "highest_filled_state_shares": {"O": 0.49, "Si": 0.01, "Hf": 0.02, "In": 0.47}, "lowest_empty_state_shares": {"O": 0.48, "Si": 0.01, "Hf": 0.03, "In": 0.48}, "threshold_shift_V": -0.179, "largest_force_left_eV_per_angstrom": 0.117, "dopants": {"In": {"effective_coordination_number": 4.16, "oxygen_bond_angstrom": 2.14, "share_of_its_oxygens_on_Si": 0.39, "share_of_its_oxygens_on_Hf": 0.52}}, "Si_O_Si_bridges": 43, "oxygens_on_one_Si": 10, "O_O_bonds": 1}, "structure_from_the_learned_potentials": {"cell_angstrom": [10.5, 10.5, 29.0], "elements": "O O Si O O Si O O O O Si Si O Si O O Si Si Si O Si O O O Si Si O O O O Si Si O O O O Si O O O O O Si O Si Si O Si O O O O Si O O O O O O O O Si O Si Si Si O O Si O O O O O Hf O O O O O O Hf Hf Hf Hf O Hf Hf O O O O O O O Hf O Hf O O O O O O Hf O Hf Hf O O Hf O Hf O O O O O Hf Hf Hf O O Hf O O O Hf O O O Hf Hf O O Hf O O O O Hf Hf O O O O O O O O O In In O In In In O In In In O O O", "tags": "10011100110111100111001010010100011010000001010000110001011001111111010121122121211112211111222221211221122211222122111111112222111221221211222211111111111111111111", "positions_angstrom": [[0.567, 6.584, 11.02], [4.109, 6.675, 7.384], [1.584, 4.051, 7.907], [9.134, 8.242, 11.716], [7.247, 4.889, 11.057], [0.974, 5.005, 10.911], [2.352, 7.379, 5.63], [8.678, 5.124, 7.524], [4.526, 0.761, 13.048], [8.609, 3.294, 9.533], [1.629, 8.667, 6.351], [8.916, 6.077, 14.678], [9.945, 2.745, 16.376], [8.939, 1.262, 12.506], [5.699, 8.977, 11.786], [1.655, 8.47, 7.977], [7.398, 9.168, 8.44], [2.32, 8.816, 13.162], [8.621, 9.693, 11.276], [3.442, 0.652, 10.361], [3.836, 0.393, 6.209], [2.869, 3.189, 7.439], [4.19, 3.836, 13.579], [0.127, 3.354, 7.743], [3.514, 3.878, 12.08], [7.943, 5.652, 6.16], [7.91, 9.407, 5.34], [9.712, 0.424, 11.301], [6.96, 10.434, 7.52], [0.837, 8.19, 13.151], [5.672, 6.67, 7.803], [6.789, 10.482, 5.899], [5.194, 10.15, 5.659], [1.799, 9.8, 8.632], [3.272, 8.041, 12.108], [5.534, 3.272, 6.565], [10.322, 7.286, 12.276], [0.074, 8.82, 5.863], [6.182, 8.06, 8.499], [6.534, 6.389, 6.472], [7.602, 4.289, 5.288], [2.514, 9.981, 5.957], [3.943, 3.288, 6.209], [4.045, 8.828, 9.666], [9.007, 8.393, 6.066], [4.543, 8.135, 11.073], [3.984, 0.674, 7.814], [2.973, 6.073, 6.378], [8.116, 2.613, 7.19], [3.692, 1.853, 5.455], [10.068, 4.279, 11.343], [1.582, 4.462, 9.515], [9.042, 3.619, 8.038], [3.614, 4.779, 5.555], [7.008, 1.477, 5.254], [5.108, 6.634, 10.88], [8.846, 6.849, 5.513], [2.212, 4.839, 11.981], [8.185, 2.606, 12.03], [8.65, 8.45, 7.664], [5.913, 5.393, 8.771], [3.387, 10.191, 9.047], [7.842, 4.831, 14.65], [8.523, 3.844, 11.029], [3.255, 0.85, 11.935], [5.767, 5.237, 10.404], [2.507, 5.49, 15.41], [4.668, 4.123, 10.952], [7.038, 2.917, 6.024], [7.802, 9.644, 9.914], [1.665, 5.462, 7.129], [7.801, 10.471, 12.56], [0.448, 6.08, 23.739], [1.122, 0.872, 17.935], [2.606, 4.342, 19.586], [8.089, 7.822, 21.73], [5.368, 0.826, 21.925], [4.961, 2.764, 16.078], [8.133, 2.57, 23.685], [3.969, 9.589, 20.047], [0.443, 2.58, 23.744], [5.255, 9.671, 18.448], [2.565, 7.829, 19.616], [10.445, 6.111, 18.328], [5.219, 6.165, 18.265], [0.441, 9.583, 23.746], [6.841, 4.321, 23.312], [7.848, 7.875, 19.642], [9.213, 9.52, 20.027], [6.538, 8.037, 17.931], [6.687, 6.104, 19.687], [6.63, 2.658, 19.75], [8.089, 4.319, 21.727], [8.133, 9.567, 23.691], [5.368, 4.326, 21.922], [1.591, 7.832, 23.316], [0.118, 0.828, 21.928], [2.567, 0.834, 19.564], [2.839, 7.837, 21.73], [3.957, 2.577, 19.956], [9.149, 4.362, 18.226], [8.089, 0.818, 21.732], [5.368, 7.829, 21.924], [9.165, 2.613, 20.102], [5.172, 2.536, 18.235], [0.116, 7.831, 21.93], [4.253, 2.577, 22.211], [6.839, 7.822, 23.315], [9.16, 0.856, 18.267], [6.542, 4.29, 17.739], [1.589, 0.831, 23.32], [8.138, 6.066, 23.685], [9.504, 2.576, 22.214], [6.415, 0.833, 18.053], [5.692, 2.574, 23.739], [2.884, 9.582, 23.69], [1.16, 4.33, 17.94], [1.455, 2.598, 19.822], [7.752, 4.351, 19.688], [10.415, 9.644, 18.316], [10.424, 2.54, 18.497], [3.918, 0.792, 18.05], [3.922, 7.964, 18.04], [7.749, 0.874, 19.67], [2.84, 4.329, 21.726], [2.889, 6.081, 23.68], [2.886, 2.584, 23.688], [9.506, 6.075, 22.213], [8.162, 7.464, 14.844], [9.181, 7.843, 18.035], [3.967, 6.156, 19.978], [9.502, 9.578, 22.217], [6.838, 0.821, 23.317], [6.656, 9.6, 19.918], [5.696, 6.075, 23.736], [4.256, 6.078, 22.208], [9.232, 6.151, 20.022], [0.118, 4.326, 21.928], [1.415, 6.092, 19.755], [1.448, 9.542, 19.692], [1.594, 4.329, 23.314], [4.252, 9.578, 22.215], [5.691, 9.574, 23.743], [2.839, 0.835, 21.733], [4.014, 4.417, 18.099], [9.916, 9.715, 16.275], [4.925, 6.471, 16.244], [1.297, 7.695, 17.746], [9.763, 6.141, 13.29], [9.687, 1.454, 13.864], [2.818, 2.394, 12.06], [2.854, 7.423, 16.171], [0.215, 0.934, 15.512], [6.293, 9.829, 15.543], [8.152, 3.906, 16.391], [1.032, 4.135, 15.769], [7.928, 8.8, 16.298], [2.89, 8.832, 14.684], [4.496, 4.71, 15.431], [3.79, 1.904, 14.624], [6.034, 9.744, 13.578], [2.165, 10.371, 12.633], [9.95, 5.668, 15.965], [1.86, 2.227, 15.225]]}, "structure_after_r2SCAN": {"cell_angstrom": [10.5, 10.5, 29.0], "elements": "O O Si O O Si O O O O Si Si O Si O O Si Si Si O Si O O O Si Si O O O O Si Si O O O O Si O O O O O Si O Si Si O Si O O O O Si O O O O O O O O Si O Si Si Si O O Si O O O O O Hf O O O O O O Hf Hf Hf Hf O Hf Hf O O O O O O O Hf O Hf O O O O O O Hf O Hf Hf O O Hf O Hf O O O O O Hf Hf Hf O O Hf O O O Hf O O O Hf Hf O O Hf O O O O Hf Hf O O O O O O O O O In In O In In In O In In In O O O", "tags": "10011100110111100111001010010100011010000001010000110001011001111111010121122121211112211111222221211221122211222122111111112222111221221211222211111111111111111111", "positions_angstrom": [[0.559, 6.8, 10.916], [4.109, 6.675, 7.384], [1.584, 4.051, 7.907], [9.222, 8.526, 11.64], [7.262, 5.118, 11.023], [0.966, 5.214, 10.855], [2.352, 7.379, 5.63], [8.678, 5.124, 7.524], [4.55, 1.11, 12.757], [8.608, 3.399, 9.546], [1.629, 8.667, 6.351], [8.974, 6.767, 14.632], [9.952, 3.499, 16.012], [8.848, 1.497, 12.42], [5.771, 8.984, 11.932], [1.655, 8.47, 7.977], [7.398, 9.168, 8.44], [2.362, 9.166, 12.972], [8.547, 9.912, 11.25], [3.286, 0.89, 10.241], [3.836, 0.393, 6.209], [2.869, 3.189, 7.439], [4.24, 4.216, 13.473], [0.127, 3.354, 7.743], [3.491, 4.144, 12.035], [7.943, 5.652, 6.16], [7.91, 9.407, 5.34], [9.566, 0.699, 11.164], [6.96, 10.434, 7.52], [0.929, 8.444, 13.075], [5.672, 6.67, 7.803], [6.789, 10.482, 5.899], [5.194, 10.15, 5.659], [1.806, 9.785, 8.655], [3.235, 8.294, 11.933], [5.534, 3.272, 6.565], [10.396, 7.563, 12.19], [0.074, 8.82, 5.863], [6.182, 8.06, 8.499], [6.534, 6.389, 6.472], [7.602, 4.289, 5.288], [2.514, 9.981, 5.957], [3.943, 3.288, 6.209], [4.209, 9.059, 9.669], [9.007, 8.393, 6.066], [4.612, 8.302, 11.071], [3.984, 0.674, 7.814], [2.973, 6.073, 6.378], [8.116, 2.613, 7.19], [3.692, 1.853, 5.455], [10.051, 4.506, 11.312], [1.55, 4.545, 9.494], [9.042, 3.619, 8.038], [3.614, 4.779, 5.555], [7.008, 1.477, 5.254], [5.099, 6.786, 10.811], [8.846, 6.849, 5.513], [2.21, 5.143, 11.917], [8.093, 2.866, 12.019], [8.65, 8.45, 7.664], [5.913, 5.393, 8.771], [3.368, 10.298, 9.067], [7.822, 5.648, 14.772], [8.512, 4.057, 11.005], [3.207, 1.189, 11.82], [5.76, 5.374, 10.4], [2.601, 6.184, 15.122], [4.652, 4.284, 10.89], [7.038, 2.917, 6.024], [7.722, 9.705, 9.901], [1.665, 5.462, 7.129], [7.724, 10.704, 12.516], [0.509, 6.932, 23.425], [1.209, 1.677, 17.66], [2.636, 5.162, 19.242], [8.149, 8.674, 21.416], [5.429, 1.678, 21.611], [5.597, 3.578, 15.866], [8.194, 3.422, 23.37], [4.079, 10.435, 19.71], [0.504, 3.432, 23.43], [5.362, 10.484, 18.045], [2.641, 8.643, 19.282], [10.482, 6.893, 17.948], [5.355, 6.95, 17.998], [0.502, 10.435, 23.431], [6.901, 5.173, 22.998], [7.892, 8.685, 19.333], [9.298, 10.356, 19.747], [6.557, 8.743, 17.706], [6.76, 6.967, 19.541], [6.732, 3.463, 19.532], [8.149, 5.171, 21.412], [8.194, 10.419, 23.376], [5.428, 5.178, 21.608], [1.651, 8.684, 23.002], [0.179, 1.68, 21.614], [2.656, 1.666, 19.233], [2.899, 8.689, 21.415], [4.025, 3.42, 19.713], [9.158, 5.125, 17.861], [8.149, 1.67, 21.418], [5.428, 8.681, 21.61], [9.262, 3.443, 19.797], [5.298, 3.401, 18.045], [0.177, 8.683, 21.615], [4.313, 3.429, 21.897], [6.9, 8.674, 23.0], [9.236, 1.663, 17.947], [6.533, 5.212, 17.719], [1.649, 1.683, 23.005], [8.198, 6.918, 23.371], [9.564, 3.428, 21.899], [6.508, 1.69, 17.78], [5.752, 3.426, 23.425], [2.945, 10.434, 23.375], [1.197, 5.134, 17.627], [1.517, 3.422, 19.49], [7.841, 5.213, 19.358], [10.522, 10.448, 18.041], [10.467, 3.386, 18.144], [4.014, 1.674, 17.747], [3.961, 8.806, 17.712], [7.841, 1.69, 19.355], [2.9, 5.181, 21.412], [2.95, 6.933, 23.366], [2.947, 3.436, 23.373], [9.566, 6.927, 21.898], [8.32, 8.225, 14.555], [9.208, 8.682, 17.729], [4.042, 6.975, 19.667], [9.562, 10.43, 21.902], [6.898, 1.673, 23.002], [6.744, 10.424, 19.557], [5.756, 6.927, 23.422], [4.317, 6.93, 21.893], [9.309, 6.96, 19.696], [0.178, 5.178, 21.614], [1.49, 6.905, 19.419], [1.547, 10.369, 19.417], [1.654, 5.181, 23.0], [4.312, 10.43, 21.9], [5.751, 10.426, 23.428], [2.9, 1.687, 21.418], [4.001, 5.162, 17.753], [10.113, 10.482, 16.023], [5.003, 7.141, 15.985], [1.344, 8.527, 17.489], [9.792, 6.476, 13.233], [9.656, 1.7, 13.727], [2.733, 2.715, 11.927], [2.948, 8.051, 15.953], [0.451, 1.711, 15.261], [6.292, 10.46, 15.514], [7.836, 4.112, 16.045], [1.041, 4.906, 15.393], [8.148, 9.624, 15.961], [3.151, 9.319, 14.385], [4.559, 5.343, 15.175], [4.043, 2.267, 14.756], [5.812, 10.128, 13.569], [2.097, 10.687, 12.45], [10.141, 6.604, 15.819], [2.01, 3.038, 15.022]]}, "run_times": ["melt and quench of 2 cells with the learned potential PET-MAD, 64 runs (164 atoms): 2,241 to 4,167 s each on 4 vCPUs (AMD EPYC, Intel Xeon).", "r²SCAN relaxation, 127 runs (164 atoms): 98 to 1,196 s each on 16 vCPUs (AMD EPYC, Intel Xeon).", "HSE06 single point, 4 runs (164 atoms): 420 to 508 s each on 16 vCPUs (AMD EPYC)."]}